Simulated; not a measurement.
{"material": "amorphous SiO₂/largely crystalline HfO₂ with an oxide layer of 75% Nb and 25% Mg", "family": "dipole layers between amorphous silica and largely crystalline hafnia", "design": {"dopant": "Mg", "codopant": "Nb", "share": 75}, "added_cations_1e14_per_cm2": {"Mg": 1.81, "Nb": 5.44}, "method": "Learned potentials made this structure. NEP89 quenched the two films, and PET-MAD relaxed them, and then, with every mass set to 25 u, melted the middle of the stack at 5000 K, held it at 3200 K for 4.5 ps, cooled it to 1400 K in 9 ps and then to 100 K, and relaxed it. r²SCAN at 500 eV (PAW, Γ point, dipole correction) then relaxed it for up to 12 steps, towards 0.12 eV/Å. Atoms tagged 0 stayed where the potentials put them, and those tagged 2 moved as one body. The undoped stacks' and crystalline oxides' values were calculated beforehand in the DFT code, with the same PAW files. A threshold shift is the vacuum step of a blank, which is the same stack with a layer of HfO₂, less this stack's.", "check_against_measurements": "This method missed its check: for six elements, differences between mean shifts were 0.32 V off, where 0.25 was allowed and predicting no change gives 0.44. That supports a large change's direction, and not its size. The other quantities are unchecked. No measured shift was compared for Nb.", "limits": "There is no silicon channel, gate metal or fixed charge, and the layer was put at the interface by hand. The potentials have no explicit long-range electrostatics. PET-MAD's energies favour large dipoles more than r²SCAN's do, so it probably exaggerates differences between layers. The slab's free faces can set its gap. The melt's height is fixed by an assumed volume for each oxide, which the added thickness mostly repeats.", "note": "This is one small glass. Its step scatters from glass to glass by 0.6 to 1.2 V, depending on the layer, so only the mean of many is a prediction. A state's shares are as the DFT code divides it among the atoms, and another division would give other shares.", "zero_of_the_shifts": "The blank only adds HfO₂ to HfO₂, which should shift nothing, yet its vacuum step lies 0.26 ± 0.05 V from that of the stack with no layer, for an unknown cause. So the zero of these shifts is unsure by about that much, and those from the blank were mostly more negative than the measured ones. This layer's mean shift is negative from the blank and positive from the stack with no layer, so the calculation doesn't show which way it moves a threshold.", "threshold_shift_of_all_cells_V": {"mean": -0.23, "standard_error": 0.07, "cells": 128, "mean_from_the_stack_with_no_layer": 0.035}, "r2SCAN": {"vacuum_step_hafnia_less_silica_eV": -1.282, "slab_gap_eV": 3.079, "highest_filled_state_shares": {"Si": 0.0, "O": 0.94, "Hf": 0.06, "Nb": 0.0, "Mg": 0.0}, "lowest_empty_state_shares": {"Si": 0.01, "O": 0.3, "Hf": 0.02, "Nb": 0.67, "Mg": 0.0}, "threshold_shift_V": 0.121, "largest_force_left_eV_per_angstrom": 0.118, "dopants": {"Mg": {"effective_coordination_number": 4.08, "oxygen_bond_angstrom": 1.998, "share_of_its_oxygens_on_Si": 0.0, "share_of_its_oxygens_on_Hf": 0.5}, "Nb": {"effective_coordination_number": 4.74, "oxygen_bond_angstrom": 1.933, "share_of_its_oxygens_on_Si": 0.24, "share_of_its_oxygens_on_Hf": 0.48}}, "Si_O_Si_bridges": 43, "oxygens_on_one_Si": 10, "O_O_bonds": 0}, "structure_from_the_learned_potentials": {"cell_angstrom": [10.5, 10.5, 30.0], "elements": "Si Si O O Si O Si O Si Si O O O O O O Si O O Si O O Si O O O O O Si O O O O Si O O Si Si O O Si O Si Si O O Si Si O O O O O O Si O O O O O O O Si O O Si O Si Si O O Si O O O O O O Hf O Hf O O O Hf O O O O O O O Hf O O Hf O O O Hf O Hf Hf Hf Hf O Hf O Hf Hf O Hf O O O O O Hf O O Hf Hf O O Hf Hf O O O O O O O O O Hf Hf O O O Hf O Hf Hf O O O O Nb O O O O Mg Nb O O O O Nb Nb O O Mg O Nb O O Nb", "tags": "0101000011100001110111100100111111100110000111000101011000111001111011102221111221112111112212221111212212212112212121122121211112111222112111121111111111111111111111111", "positions_angstrom": [[4.026, 0.804, 6.366], [8.617, 5.04, 13.806], [7.85, 9.579, 5.52], [8.107, 5.878, 10.11], [6.425, 9.243, 6.277], [7.815, 1.216, 8.733], [9.622, 6.257, 6.195], [5.628, 2.714, 9.013], [5.149, 8.232, 10.664], [2.613, 2.512, 10.762], [3.752, 1.398, 10.897], [0.784, 2.546, 5.675], [5.471, 4.987, 5.726], [0.204, 5.222, 5.494], [9.85, 6.064, 7.814], [6.364, 7.668, 9.816], [6.967, 2.15, 9.768], [1.963, 9.992, 9.866], [6.724, 6.075, 7.787], [6.714, 6.174, 9.379], [10.301, 4.568, 9.996], [3.463, 3.843, 10.378], [8.838, 4.566, 10.685], [9.876, 7.841, 5.848], [8.093, 5.905, 5.685], [5.214, 9.814, 10.608], [2.8, 4.302, 5.614], [1.184, 4.244, 7.687], [6.825, 8.365, 13.214], [6.385, 1.49, 11.142], [1.84, 5.99, 9.224], [1.886, 2.035, 9.407], [8.608, 0.528, 12.469], [4.673, 4.009, 9.308], [5.585, 5.172, 9.957], [3.598, 0.368, 7.899], [8.024, 10.09, 8.643], [2.471, 6.79, 10.455], [5.482, 7.823, 12.279], [4.524, 2.376, 6.21], [1.084, 0.961, 5.978], [5.212, 10.276, 5.893], [9.383, 9.387, 6.089], [8.965, 9.673, 11.638], [8.965, 4.607, 12.286], [1.507, 0.36, 13.971], [1.238, 4.073, 6.075], [2.177, 0.593, 8.688], [4.113, 4.438, 7.867], [4.624, 0.436, 12.996], [6.049, 7.687, 5.879], [3.787, 7.657, 10.017], [2.629, 0.649, 5.497], [8.42, 9.642, 10.124], [7.965, 0.35, 13.959], [6.734, 9.429, 7.879], [9.28, 9.691, 7.695], [1.032, 0.646, 7.566], [7.999, 3.288, 10.213], [0.965, 0.701, 17.422], [1.216, 7.707, 10.857], [10.432, 10.447, 5.396], [4.257, 4.004, 6.309], [9.535, 4.186, 14.86], [6.939, 7.539, 14.579], [1.528, 9.239, 11.255], [0.071, 9.722, 11.738], [0.467, 5.274, 8.707], [5.033, 0.662, 11.462], [8.175, 8.377, 12.288], [2.703, 9.137, 12.403], [6.55, 6.152, 6.192], [5.464, 9.855, 23.792], [7.929, 8.436, 22.449], [2.914, 9.979, 23.905], [4.036, 0.389, 16.033], [10.075, 8.556, 16.63], [0.262, 1.164, 21.96], [8.17, 8.242, 16.219], [10.437, 10.007, 23.948], [9.765, 1.432, 23.595], [4.193, 8.635, 14.485], [0.28, 8.288, 21.932], [10.308, 5.955, 19.193], [9.532, 4.77, 23.462], [2.542, 4.644, 18.463], [7.731, 1.726, 14.734], [6.714, 9.669, 16.338], [5.838, 4.673, 18.933], [0.191, 4.861, 21.783], [3.025, 6.636, 23.833], [7.953, 4.584, 22.278], [4.425, 1.215, 20.121], [0.529, 3.095, 23.742], [8.398, 6.462, 23.923], [6.685, 10.04, 22.222], [0.939, 5.862, 16.534], [7.643, 8.501, 18.324], [5.24, 5.244, 21.743], [0.343, 10.194, 15.747], [5.493, 1.38, 21.986], [3.707, 8.333, 19.992], [4.168, 8.318, 23.343], [1.858, 3.091, 22.216], [6.76, 10.358, 18.214], [2.681, 8.346, 21.929], [1.57, 10.042, 22.299], [5.158, 8.485, 21.596], [4.22, 1.132, 23.596], [2.752, 10.206, 17.669], [6.364, 10.405, 20.244], [9.59, 8.111, 23.5], [0.338, 6.522, 23.804], [5.265, 6.836, 16.776], [2.759, 4.884, 21.988], [8.278, 3.239, 19.933], [5.746, 1.822, 24.604], [4.098, 4.989, 20.006], [7.459, 6.565, 20.485], [8.616, 3.042, 24.304], [6.894, 6.41, 22.405], [9.998, 4.138, 19.913], [8.004, 0.952, 22.874], [3.976, 3.072, 20.495], [4.288, 5.019, 23.497], [6.756, 6.696, 18.703], [5.056, 4.027, 16.201], [7.695, 6.338, 16.832], [1.163, 3.036, 20.135], [3.445, 3.096, 23.666], [8.075, 1.367, 17.636], [2.087, 3.021, 16.225], [2.526, 6.553, 20.214], [5.517, 6.848, 23.779], [2.698, 1.228, 22.074], [1.652, 6.546, 22.235], [6.986, 3.1, 18.492], [3.145, 1.673, 18.347], [5.977, 4.375, 24.284], [4.876, 6.886, 19.369], [8.892, 2.584, 16.112], [2.248, 8.324, 18.414], [1.466, 6.456, 18.369], [6.806, 2.889, 23.364], [7.536, 3.884, 16.769], [8.973, 9.875, 14.825], [10.297, 3.3, 17.881], [1.504, 4.397, 13.948], [0.61, 5.808, 14.765], [2.967, 10.248, 20.094], [3.037, 6.14, 11.844], [7.072, 4.931, 14.139], [3.316, 2.085, 14.268], [4.073, 2.395, 16.132], [1.661, 2.877, 18.002], [4.527, 5.944, 14.332], [5.618, 1.655, 18.518], [1.796, 7.114, 14.161], [6.66, 9.922, 13.633], [3.328, 10.378, 14.24], [3.564, 7.122, 13.413], [4.692, 9.475, 18.263], [1.659, 2.539, 12.079], [5.02, 8.721, 16.271], [0.033, 1.8, 15.129], [1.551, 2.478, 14.041], [2.154, 9.364, 15.883], [9.43, 6.474, 14.106], [6.064, 5.453, 15.76]]}, "structure_after_r2SCAN": {"cell_angstrom": [10.5, 10.5, 30.0], "elements": "Si Si O O Si O Si O Si Si O O O O O O Si O O Si O O Si O O O O O Si O O O O Si O O Si Si O O Si O Si Si O O Si Si O O O O O O Si O O O O O O O Si O O Si O Si Si O O Si O O O O O O Hf O Hf O O O Hf O O O O O O O Hf O O Hf O O O Hf O Hf Hf Hf Hf O Hf O Hf Hf O Hf O O O O O Hf O O Hf Hf O O Hf Hf O O O O O O O O O Hf Hf O O O Hf O Hf Hf O O O O Nb O O O O Mg Nb O O O O Nb Nb O O Mg O Nb O O Nb", "tags": "0101000011100001110111100100111111100110000111000101011000111001111011102221111221112111112212221111212212212112212121122121211112111222112111121111111111111111111111111", "positions_angstrom": [[4.026, 0.804, 6.366], [8.562, 5.125, 13.748], [7.85, 9.579, 5.52], [8.11, 5.894, 10.09], [6.425, 9.243, 6.277], [7.815, 1.216, 8.733], [9.622, 6.257, 6.195], [5.628, 2.714, 9.013], [5.142, 8.256, 10.662], [2.602, 2.532, 10.729], [3.728, 1.404, 10.871], [0.784, 2.546, 5.675], [5.471, 4.987, 5.726], [0.204, 5.222, 5.494], [9.85, 6.064, 7.814], [6.355, 7.68, 9.822], [6.965, 2.154, 9.763], [1.94, 10.002, 9.865], [6.724, 6.075, 7.787], [6.707, 6.187, 9.376], [10.305, 4.565, 9.996], [3.467, 3.857, 10.374], [8.829, 4.573, 10.657], [9.876, 7.841, 5.848], [8.093, 5.905, 5.685], [5.211, 9.837, 10.645], [2.8, 4.302, 5.614], [1.184, 4.244, 7.687], [6.794, 8.422, 13.211], [6.378, 1.517, 11.147], [1.83, 6.007, 9.233], [1.891, 2.049, 9.373], [8.596, 0.564, 12.448], [4.68, 4.015, 9.306], [5.583, 5.183, 9.957], [3.598, 0.368, 7.899], [8.024, 10.09, 8.643], [2.471, 6.811, 10.457], [5.458, 7.848, 12.285], [4.524, 2.376, 6.21], [1.084, 0.961, 5.978], [5.212, 10.276, 5.893], [9.383, 9.387, 6.089], [8.944, 9.695, 11.635], [8.918, 4.61, 12.26], [1.434, 0.444, 13.9], [1.238, 4.073, 6.075], [2.177, 0.593, 8.688], [4.113, 4.438, 7.867], [4.581, 0.546, 13.006], [6.049, 7.687, 5.879], [3.776, 7.694, 10.013], [2.629, 0.649, 5.497], [8.406, 9.641, 10.123], [7.89, 0.432, 13.913], [6.734, 9.429, 7.879], [9.28, 9.691, 7.695], [1.032, 0.646, 7.566], [7.997, 3.299, 10.181], [0.824, 0.811, 17.338], [1.217, 7.723, 10.873], [10.432, 10.447, 5.396], [4.257, 4.004, 6.309], [9.461, 4.291, 14.824], [6.909, 7.642, 14.601], [1.508, 9.262, 11.256], [0.046, 9.725, 11.74], [0.467, 5.274, 8.707], [5.017, 0.704, 11.468], [8.146, 8.412, 12.296], [2.677, 9.205, 12.407], [6.55, 6.152, 6.192], [5.221, 10.026, 23.741], [7.687, 8.607, 22.399], [2.671, 10.15, 23.855], [3.93, 0.518, 15.991], [10.007, 8.645, 16.623], [0.019, 1.351, 21.909], [8.083, 8.369, 16.256], [10.194, 10.177, 23.898], [9.523, 1.603, 23.545], [4.146, 8.732, 14.47], [0.035, 8.452, 21.886], [10.146, 6.108, 19.122], [9.29, 4.94, 23.412], [2.364, 4.825, 18.397], [7.641, 1.826, 14.651], [6.598, 9.791, 16.305], [5.661, 4.852, 18.865], [-0.057, 5.007, 21.718], [2.782, 6.807, 23.782], [7.711, 4.755, 22.228], [4.252, 1.4, 20.056], [0.286, 3.266, 23.691], [8.156, 6.633, 23.872], [6.442, 10.211, 22.172], [0.803, 5.944, 16.469], [7.517, 8.679, 18.314], [5.008, 5.404, 21.695], [0.257, 10.284, 15.685], [5.25, 1.551, 21.936], [3.505, 8.487, 19.95], [3.926, 8.489, 23.293], [1.616, 3.262, 22.166], [6.589, 10.518, 18.159], [2.438, 8.516, 21.879], [1.327, 10.213, 22.248], [4.939, 8.643, 21.564], [3.978, 1.303, 23.546], [2.633, 10.35, 17.602], [6.146, 10.569, 20.193], [9.348, 8.282, 23.45], [0.096, 6.692, 23.754], [5.208, 6.925, 16.757], [2.516, 5.054, 21.938], [8.05, 3.477, 19.773], [5.503, 1.993, 24.553], [3.917, 5.161, 19.932], [7.275, 6.731, 20.456], [8.373, 3.212, 24.254], [6.652, 6.581, 22.355], [9.804, 4.304, 19.82], [7.761, 1.123, 22.824], [3.776, 3.251, 20.429], [4.045, 5.19, 23.447], [6.588, 6.881, 18.679], [4.98, 4.114, 16.216], [7.629, 6.456, 16.891], [0.97, 3.198, 20.06], [3.202, 3.267, 23.616], [7.887, 1.543, 17.557], [1.938, 3.165, 16.173], [2.321, 6.724, 20.154], [5.274, 7.019, 23.729], [2.456, 1.398, 22.024], [1.409, 6.717, 22.184], [6.772, 3.283, 18.332], [2.99, 1.833, 18.267], [5.734, 4.546, 24.233], [4.702, 7.064, 19.344], [8.797, 2.687, 16.042], [2.093, 8.488, 18.354], [1.277, 6.645, 18.277], [6.563, 3.06, 23.314], [7.445, 4.037, 16.628], [8.864, 9.974, 14.833], [10.133, 3.409, 17.805], [1.412, 4.481, 13.854], [0.548, 5.907, 14.685], [2.816, 10.427, 20.019], [3.052, 6.184, 11.846], [7.016, 5.076, 14.096], [3.201, 2.192, 14.229], [3.906, 2.53, 16.09], [1.508, 3.045, 17.951], [4.513, 6.014, 14.335], [5.446, 1.814, 18.455], [1.801, 7.179, 14.157], [6.606, 9.988, 13.56], [3.25, 10.475, 14.206], [3.566, 7.19, 13.41], [4.549, 9.597, 18.186], [1.606, 2.582, 12.012], [4.925, 8.801, 16.256], [-0.082, 1.88, 15.035], [1.443, 2.57, 13.959], [2.063, 9.46, 15.83], [9.39, 6.56, 13.988], [6.041, 5.524, 15.765]]}, "run_times": ["melt and quench of 2 cells with the learned potential PET-MAD, 64 runs (169 atoms): 3,470 to 7,090 s each on 4 vCPUs (AMD EPYC, Intel Xeon).", "r²SCAN relaxation, 128 runs (169 atoms): 114 to 1,054 s each on 16 vCPUs (AMD EPYC, Intel Xeon).", "HSE06 single point, 4 runs (169 atoms): 475 to 845 s each on 16 vCPUs (AMD EPYC, Intel Xeon)."]}